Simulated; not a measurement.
{"formula": "MnAu6", "space_group": "P4/mmm", "property": "Bader charges", "method": {"name": "r²SCAN, with Bader's analysis of the density", "program": "our DFT code", "known_error": "In our tests on over 100 crystals, our DFT code's and VASP's mean charges of an element differed by 0.01 e in the median, and by about 0.3 e at most, in perchlorates, where our DFT code's match a calculation with all the electrons."}, "notes": ["Sites are numbered by element in the order of the structure's list, and are given only where an element's atoms differ by 0.05 e or more.", "A Bader charge is not an oxidation state: in a salt it's usually smaller, and in an alloy it also counts how the atoms share the space.", "Our own script averages the atoms' charges, and gives any maximum of the density on a bond between two like atoms of a non-metal or metalloid to those atoms.", "Electrons between the atoms, as in an electride, count as an atom's unless the density has a maximum there.", "The values leave out spin–orbit coupling.", "The remaining notes are on the crystal's structure and ground state.", "r²SCAN can give a metal moments that are too large, or that the real one lacks, and can choose the wrong order."], "caution": "The crystal's structure or ground state is in some doubt; see the notes after the results.", "values": {"mean_charges_e": {"Mn": 1.1, "Au": -0.18}, "charges_of_unlike_sites_e": {"Au1": -0.08, "Au2": -0.33, "Au3": -0.17}, "mean_basin_volumes_Å3": {"Mn": 10.9, "Au": 19.9}}, "structure": {"cell": {"a": 3.993, "c": 8.153}, "sites": [["Mn", "1a", 0, 0, 0], ["Au", "1b", 0, 0, 0.5], ["Au", "1c", 0.5, 0.5, 0], ["Au", "4i", 0, 0.5, 0.2553]], "relaxed_in": "r²SCAN", "starting_structure": "a calculated one from the Alexandria database"}, "ground_state": {"method": "r²SCAN", "program": "our DFT code", "energy_above_hull_meV_per_atom": 70, "magnetic_order": "antiferromagnetic"}, "notes_on_the_results": {"notes": ["The remaining notes are on the crystal's structure and ground state.", "In its magnetic order, a distortion strains the crystal by up to 0.3%, which is averaged out in the structure that is given."]}, "run_times": {"this_property": ["Our DFT code, r²SCAN single point with Bader charges (14 atoms, 400 k-points, spin-polarised): 38 s on 16 vCPUs (AMD EPYC)."]}}